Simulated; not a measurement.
{"formula": "C11H9N5S", "space_group": "P-1", "property": "orbital make-up of the electronic states", "method": {"name": "r²SCAN+rVV10, with Löwdin's projections of the states", "program": "our DFT code", "known_error": "In our tests on 61 crystals, our DFT code and VASP agreed within 0.05 eV on a centre and 1 point on a share nine times in ten, but another choice of orbitals often changes a share by 10 to 60% of itself, and typically moves a centre by 0.1 eV, or by 0.3 for an early metal's d and 0.7 for a metal's p."}, "notes": ["Our DFT code projects the states on free atoms' orbitals, made orthogonal by Löwdin's method, and our own script averages over energy, so counts and shares are approximate.", "A shell's centre is the mean energy of the middle 80% of its filled states, over all its element's atoms, and its marks are the means around their 10% and 90% points. Its count includes its share of the bonds, so a formally empty shell has one too.", "Energies are from the valence-band top, and states are counted down to −12 eV. A shell may have gaps between its marks, so its centre is a mean and needn't be a level. Weight in a distant band can pull a mark far out, and the centre too.", "The shares of the highest filled and the lowest empty state are means over any states that are degenerate with them. Those within 0.3 eV can differ, since a flatter band nearby can outweigh that state.", "The rest of the states lies in shells that aren't named, such as most elements' outer s, or in no orbital, as between the atoms."], "caution": "Some of these results are doubtful; see the notes after them.", "values": {"filled_shells": {"C 2p": {"electrons_per_atom": 2.6, "centre_eV": -5.64, "lower_mark_eV": -10.1, "upper_mark_eV": -2.1}, "H 1s": {"electrons_per_atom": 0.6, "centre_eV": -6.42, "lower_mark_eV": -10.3, "upper_mark_eV": -3.6}, "N 2p": {"electrons_per_atom": 3.3, "centre_eV": -5.25, "lower_mark_eV": -10.0, "upper_mark_eV": -1.8}, "S 3p": {"electrons_per_atom": 4.4, "centre_eV": -1.51, "lower_mark_eV": -5.2, "upper_mark_eV": -0.1}}, "shares_within_0.3_eV_of_the_valence_band_top_percent": {"S 3p": 70, "N 2p": 18, "C 2p": 8, "H 1s": 1, "the rest": 3}, "shares_within_0.3_eV_of_the_conduction_band_bottom_percent": {"C 2p": 64, "N 2p": 27, "S 3p": 6, "the rest": 3}, "shares_of_the_highest_filled_state_percent": {"S 3p": 71, "N 2p": 18, "C 2p": 7, "H 1s": 1, "the rest": 3}, "shares_of_the_lowest_empty_state_percent": {"C 2p": 64, "N 2p": 26, "S 3p": 6, "the rest": 3}}, "structure": {"cell": {"a": 6.665, "b": 7.62, "c": 11.279, "alpha": 91.15, "beta": 94.48, "gamma": 104.72}, "sites": [["C", "2i", 0.1027, 0.3201, 0.1751], ["C", "2i", 0.1666, 0.5197, 0.1857], ["C", "2i", 0.2214, 0.2986, 0.5863], ["C", "2i", 0.2246, 0.1937, 0.6841], ["C", "2i", 0.2629, 0.8019, 0.2716], ["C", "2i", 0.2748, 0.4885, 0.5998], ["C", "2i", 0.275, 0.6022, 0.4973], ["C", "2i", 0.2777, 0.2778, 0.7982], ["C", "2i", 0.28, 0.1681, 0.8981], ["C", "2i", 0.3299, 0.4676, 0.8132], ["C", "2i", 0.3306, 0.5714, 0.7138], ["H", "2i", 0.0234, 0.7319, 0.7686], ["H", "2i", 0.0498, 0.2787, 0.0829], ["H", "2i", 0.1787, 0.2345, 0.4982], ["H", "2i", 0.1854, 0.0471, 0.6733], ["H", "2i", 0.2298, 0.2607, 0.2052], ["H", "2i", 0.2664, 0.9107, 0.1001], ["H", "2i", 0.3281, 0.7491, 0.5109], ["H", "2i", 0.3669, 0.5315, 0.9017], ["H", "2i", 0.3765, 0.7185, 0.7237], ["N", "2i", 0.1854, 0.6299, 0.0984], ["N", "2i", 0.2132, 0.5217, 0.3948], ["N", "2i", 0.2148, 0.6165, 0.2941], ["N", "2i", 0.2433, 0.7997, 0.152], ["N", "2i", 0.2822, 0.0768, 0.9786], ["S", "2i", 0.3252, 0.9834, 0.3647]], "relaxed_in": "r²SCAN+rVV10", "starting_structure": "a measured one from the Crystallography Open Database"}, "ground_state": {"method": "r²SCAN+rVV10", "program": "our DFT code", "energy_above_hull_meV_per_atom": 277, "magnetic_order": "none"}, "notes_on_the_results": {"notes": ["What a shell has below the lowest energy that is counted, as in the 2s bands of N, O and F, is left out, so its count can be short. That limit may run through a band here, so the marks and centres of C 2p and H 1s may depend on it.", "The remaining notes are on the crystal's structure and ground state.", "Its volume ends 6% smaller than in the measured structure from which it began. The calculation leaves out thermal and zero-point expansion.", "In our tests on crystals of molecules, so narrow a gap in r²SCAN+rVV10 was typically 25 to 40% narrower than HSE06's, which may itself be too narrow."]}, "run_times": {"this_property": ["Our DFT code, r²SCAN+rVV10 single point with density of states (52 atoms, 48 k-points, 360-point k-mesh for the density of states): 1.7 min on 16 vCPUs (AMD EPYC)."]}}